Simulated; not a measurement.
{"formula": "La2NiRu", "space_group": "Amm2", "property": "optical response and colour of a metal", "method": {"name": "r²SCAN", "program": "dft", "known_error": "In our tests on 21 metals, its reflectance near 633 nm missed the measured one by 4 percentage points in the median, but by 19 to 28 in copper, TiN and AuAl₂, and in an earlier test by 38 in VN."}, "notes": ["The spectrum is that of independent particles, without local fields or spin–orbit coupling. The free electrons' damping isn't calculated, but taken as 0.1 eV. The transitions between bands are smeared by 0.1 eV, and their lifetimes, which would smooth peaks and dips, are left out.", "A reflectance is a flat surface's at normal incidence, and the colour is that of its mirror reflection in daylight. They and ε are means over polarisations. The film is free-standing and has that mean ε, and the sunlight is AM1.5G. The sphere is far smaller than the wavelength, and a value for a range is a mean over photon energy.", "r²SCAN misplaces the f levels of La, so the transitions from or to them are unreliable.", "The lowest plasmon is taken as the first energy at which ε₁ rises through zero with an ε₂ under 2, or under 5 if that zero is sharp. The strongest peak of energy loss can lie far higher. Over 8 eV ε₁ often grazes zero, so the plasmon can be many eV wide, and another zero could have counted. Its energy hasn't been tested against measurement."], "values": {"unscreened_plasma_energy_of_free_electrons_eV": 2.48, "least_unscreened_plasma_energy_over_polarisations_eV": 1.77, "polarisation_of_plasmon_and_onset": "along a", "lowest_plasmon_eV": 10.18, "interband_onset_eV": null, "reflectance_percent": {"450 nm": 56, "550 nm": 60, "633 nm": 62, "650 nm": 63}, "permittivity_at_633_nm": {"ε1": -4.1, "ε2": 28}, "interband_ε2": {"0.5 eV": 71, "0.75 eV": 57, "1 eV": 53, "1.25 eV": 41, "1.5 eV": 37, "2 eV": 27, "3 eV": 18, "5 eV": 6.7}, "plasmonic_quality_−ε1/ε2_at_633_nm": 0.15, "colour_CIELAB": {"L*": 82, "a*": -1, "b*": 3, "C*": 3}, "sunlight_absorbed_by_an_opaque_piece_percent": 38, "daylight_through_a_10_nm_film_percent": 17, "width_of_hyperbolic_range_eV": 0.0, "absorption_of_a_small_sphere_in_water_um2_per_um3": {"400 to 700 nm": 12, "700 to 1350 nm": 3.3}, "mean_interband_ε2_from_800_to_2500_nm": 51}, "structure": {"cell": {"a": 4.026, "b": 3.986, "c": 11.518}, "sites": [["La", "2a", 0, 0, 0], ["La", "2b", 0.5, 0, 0.2756], ["Ni", "2a", 0, 0, 0.7061], ["Ru", "2b", 0.5, 0, 0.5645]], "relaxed_in": "r²SCAN", "starting_structure": "a calculated one from the Open Quantum Materials Database"}, "ground_state": {"method": "r²SCAN", "program": "dft", "energy_above_hull_meV_per_atom": 62, "magnetic_order": "none"}, "notes_on_the_results": {"notes": ["The free electrons' plasma energy is 2.48 eV (3.1 along a, 2.4 along b and 1.8 along c). The plasmon is given for light polarised along a, where the crystal conducts best. That polarisation's ε₁ first rises through zero at 0.40 eV, but with an ε₂ of 104 that is too damped to count as a plasmon. The lowest zero that is sharp, or has little loss, is the plasmon at 10.18 eV.", "For light polarised along a, the ε₂ of the transitions between bands is already over 1 at 0.3 eV, the lowest energy that is looked at, so no onset is given. A clear window, in which it stays under 1 just above the plasmon, is looked for only where the plasmon lies under 5 eV.", "At 633 nm, by axis, ε is −11 + 29i along a, −7.3 + 27i along b and 5.7 + 28i along c. Depending on the polarisation, it reflects 67% along a, 64% along b and 56% along c, a contrast of 10 points by the unrounded values.", "The absorption of a small sphere of it in water has no strong, clear peak between 0.5 and 5 eV, but rises to 78 μm² per μm³ by 5 eV. The sphere's plasmon needs ε₁ near −3.5 and a small ε₂.", "From 1.02 eV to 2.37 eV, ε₁ is negative for one polarisation and positive for another, and that is the widest of several such stretches. But to count as hyperbolic it has to be larger in size than ε₂ in both, and no such range is 0.05 eV wide. Within that stretch it comes nearest at 1.72 eV, where ε is −7.1 + 38i along a, −8.0 + 32i along b and 8.2 + 31i along c.", "The remaining notes are on the crystal's structure and ground state.", "Another structure of this formula, one from Alexandria in space group P2_1/m, lies 18 meV per atom below the crystal."]}, "run_times": {"this_property": ["r²SCAN single point with independent-particle optics (4 atoms, 648 k-points, 324-point k-mesh for the optics, 90 bands, k·p interpolation between the k-points): 78 s on 4 vCPUs (AMD EPYC)."]}}